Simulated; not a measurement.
{"formula": "KTlPaCl6", "space_group": "P-31c", "property": "refractive index and optical absorption", "method": {"name": "r²SCAN+rVV10 by independent particles, moved to HSE06's gap, without excitons, local fields, phonons or spin–orbit coupling", "program": "dft", "known_error": "We have no test on magnets, and in our tests on 54 other crystals with direct gaps over 1.2 eV, it missed the refractive index measured below the gap by 3% on average."}, "notes": ["Spin–orbit coupling, which is left out, splits a partly filled f shell, and may change the gap and this spectrum markedly.", "The onsets share the error of HSE06's gap. We have no test on such magnets, and in our tests on four magnetic dioxides of actinides HSE06 missed the measured gap by 0.3 eV on average.", "The remaining notes are on the crystal's structure and ground state.", "Few compounds of Pa have been made, so a missing competing phase is likelier than usual.", "A partly filled 5f shell has several states in r²SCAN, and a calculation can end in one that is up to 0.1 eV per atom above the lowest, with another gap and another ranking of the magnetic orders.", "r²SCAN puts the filled 5f levels of protactinium too high and the empty ones too low, so the real gap may be much wider than r²SCAN's, as it was by 1.5 to 2 eV in our tests of three dioxides.", "With spin–orbit coupling a gap in r²SCAN+rVV10 is usually too narrow, so it needn't be nearer the real one than the gap without.", "r²SCAN+rVV10 can choose the wrong magnetic order, or give one to a crystal that really has none."], "caution": "Some of these results are doubtful; see the notes after them.", "values": {"refractive_index_at_long_wavelengths": 1.67, "electronic_permittivity": 2.8, "refractive_index_at_589_nm": 1.7, "refractive_index_at_589_nm_by_polarisation": {"across c": 1.71, "along c": 1.68}, "birefringence_at_long_wavelengths": 0.027, "birefringence_at_589_nm": 0.028, "abbe_number": 41, "onset_of_direct_absorption_at_1_per_μm_eV": 4.74, "onset_above_band_gap_eV": 1.35, "onset_of_direct_absorption_at_10_per_μm_eV": 6.14, "direct_absorption_at_589_nm_per_μm": 0, "efficiency_of_an_ideal_solar_cell_0.5_μm_thick_by_direct_absorption_percent": 0.2}, "structure": {"cell": {"a": 7.682, "c": 11.959}, "sites": [["K", "2c", "1/3", "2/3", 0.25], ["Tl", "2b", 0, 0, 0], ["Pa", "2d", "2/3", "1/3", 0.25], ["Cl", "12i", 0.0448, 0.3843, 0.6252]], "relaxed_in": "r²SCAN+rVV10", "starting_structure": "a calculated one from the Alexandria database"}, "ground_state": {"method": "r²SCAN+rVV10", "program": "dft", "energy_above_hull_meV_per_atom": 33, "magnetic_order": "ferromagnetic", "kind_of_order_is_decided_in_this_method": false}, "notes_on_the_results": {"notes": ["Every transition is moved up by 2.09 eV, which makes the least direct gap 3.40 eV, as in HSE06. That is also its band gap.", "The transition across r²SCAN+rVV10's least direct gap, at M, is forbidden or nearly so: its Kane energy 2|p|²/m is under 0.01 eV. No transition at that point up to 3.0 eV higher has a mean Kane energy of 1 eV.", "Direct absorption that is under 1 per μm, but can still matter in a thick piece, begins at the least direct gap of 3.40 eV.", "The polarisations' onsets lie close together: their spread, from where one reaches 1 per μm to where all do, is 0.02 eV.", "Up to 10 eV, the mean ε₂, smoothed by 0.1 eV, has peaks of 0.26 at 5.0 eV and 5.9 at 8.7 eV.", "The shift exceeds the gap that it corrects, so the strength of the absorption near the edge is uncertain. Where that absorption is strong, the index is uncertain too, even at long wavelengths. In a magnet one shift for all transitions is crude, and those within an ion's own shell, which colour many such crystals, are missing. With Tl and Pa, spin–orbit coupling could lower the edge by anything from almost nothing to about 1.2 eV, and no value from this spectrum is corrected for that. If p, d or f levels of Tl and Pa form a band edge, spin–orbit coupling mixes them, which can brighten a weak or forbidden transition, though not one that parity forbids. r²SCAN+rVV10 misplaces the f levels of Pa, so the transitions from or to them are unreliable.", "The remaining notes are on the crystal's structure and ground state.", "The ground state's moments on protactinium are the spins alone, without the orbital moments that spin–orbit coupling brings. The real moments on protactinium, and their order, may be quite different, or they may vanish.", "The magnetic order is undecided, since the lowest states are too close to rank with confidence. The spins lie 7.4 Å or more apart and hardly couple, so they would be paramagnetic at all but the lowest temperatures."]}, "run_times": {"this_property": ["HSE06 single point with band energies (18 atoms, 18 k-points, bands at 3 k-points, spin-polarised): 4.2 min on 16 vCPUs (Intel Xeon).", "HSE06 single point with band energies (18 atoms, 18 k-points, bands at 3 k-points, spin-polarised): 3.3 min on 32 vCPUs (Intel Xeon).", "PBEsol+U single point, 2 runs (18 atoms, 2×2×2 k-mesh, spin-polarised): 25 to 27 s each on 4 vCPUs (Intel Xeon).", "PBEsol+U search for the lowest filling of the orbitals (18 atoms, 2×2×2 k-mesh, spin-polarised, light settings): 19 s on 4 vCPUs (Intel Xeon).", "r²SCAN+rVV10 single point with independent-particle optics, 2 runs (18 atoms, 81 k-points, spin-polarised): 66 s (1 k-point for the optics, 54 empty bands) and 14 min (129 empty bands, k·p interpolation between the k-points) on 16 vCPUs (Intel Xeon).", "Together these used 6.9 vCPU-hours."]}}